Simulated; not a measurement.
{"formula": "YNbIr2Sb2", "space_group": "Pmn2_1", "property": "piezoelectric response", "method": {"name": "r²SCAN, from the Berry phases and stresses of strained cells, the Born charges and the vibrations at Γ, at 0 K", "program": "dft", "known_error": "In our tests of r²SCAN on three crystals like wurtzite, d₃₃ was 2 to 20% from the measured one, and a soft crystal's coefficients, or those whose electrons' and atoms' parts largely cancel, can be much further off."}, "notes": ["The coefficients are the independent ones of one domain, in Voigt's notation, with x along a and y in the plane of a and b. e is for a held strain, and d for a free crystal. Both change sign in the inverted crystal.", "The values leave out spin–orbit coupling."], "caution": "The crystal's structure or ground state is in some doubt; see the notes after the results.", "structure": {"cell": {"a": 4.496, "b": 9.027, "c": 6.358}, "sites": [["Y", "2a", 0, 0.1243, 0], ["Nb", "2a", 0, 0.6198, 0.0139], ["Ir", "2a", 0, 0.3901, 0.2745], ["Ir", "2a", 0, 0.8498, 0.2322], ["Sb", "2a", 0, 0.1281, 0.4955], ["Sb", "2a", 0, 0.6262, 0.5212]], "relaxed_in": "r²SCAN", "starting_structure": "a calculated one from the Open Quantum Materials Database"}, "values": {"largest_longitudinal_e_C_per_m2": 0.32, "largest_longitudinal_d_pC_per_N": 1.7, "largest_shear_d_pC_per_N": 2.8, "size_of_hydrostatic_d_pC_per_N": 1.3, "largest_longitudinal_g_mV_m_per_N": 8.4, "largest_thickness_coupling_k2_percent": 0.2, "largest_shear_thickness_coupling_k2_percent": 0.3, "largest_clamped_film_e31f_C_per_m2": 0.2, "largest_harvesting_figure_GPa": 0.21, "e_C_per_m2": {"e15": 0.19, "e24": 0.09, "e31": 0.3, "e32": 0.04, "e33": 0.22}, "d_pC_per_N": {"d15": 2.8, "d24": 1.4, "d31": 1.2, "d32": -0.6, "d33": 0.7}, "elastic_constants_GPa": {"C11": 243, "C12": 96.3, "C13": 101, "C22": 220, "C23": 92.8, "C33": 238, "C44": 63.9, "C55": 69.3, "C66": 65.1}}, "ground_state": {"method": "r²SCAN", "program": "dft", "energy_above_hull_meV_per_atom": 0, "magnetic_order": "none"}, "notes_on_the_results": {"notes": ["The longitudinal e is largest in size along (x, y, z) = (0.71, 0.00, 0.70), at +0.32 C/m². Of that, +0.13 comes from the electrons with the atoms held, and +0.19 from the atoms' shifts, to which the vibration at 176 cm⁻¹ (68% Sb and 30% Ir, by kinetic energy) gives +0.23.", "A plate's most nearly longitudinal thickness vibration has a coupling k² of up to 0.2%, with the plate's normal along (x, y, z) = (0.71, 0.00, 0.71). Along it, the static permittivity with the cell held is 22.5, and the stiffness against stretching is 240 GPa. A shear thickness vibration's k² is up to 0.3%, with the normal along a. Its motion is along (x, y, z) = (0.00, 0.00, 1.00), with an e of 0.19 C/m² in size and a stiffness at zero field of 69.3 GPa. The static permittivity along that normal is 22.4.", "In a film that its substrate holds in the plane, the transverse coefficient e₃₁,f, which is the charge on its faces for a stretch in the plane, is up to 0.20 C/m² in size, with the film's normal along c. With that normal, e₃₁,f is +0.20 C/m² for a stretch along (x, y, z) = (1.00, 0.00, 0.00), against −0.04 for one across that. Of the +0.20, +0.12 comes from the electrons with the atoms held, and +0.08 from the atoms' shifts, to which the vibration at 181 cm⁻¹ (62% Sb and 29% Ir, by kinetic energy) gives +0.24. The harvesting figure e₃₁,f²/ε is up to 0.21 GPa, with the normal along c, where the film's relative permittivity is 22.7.", "In size, the largest longitudinal d is 1.7 pC/N, along (x, y, z) = (0.77, 0.00, 0.63). The largest voltage coefficient g of a plate with electrodes on its faces, which is d over the free crystal's permittivity, both along its normal, is 8.4 mV m/N, along (x, y, z) = (0.77, 0.00, 0.63). The largest shear coefficient of any cut is 2.8 pC/N in size, with the field along a, and the shear in a plane that contains the field. The hydrostatic coefficient, which is the polarisation that an equal pressure on all sides gives, is 1.3 pC/N in size. For a field along the polar axis, in whichever sense gives the larger result, the least of the three principal strain coefficients is −0.6 pC/N. That is no further from zero than its error of 0.8 pC/N, so its sign isn't settled.", "The remaining notes are on the crystal's structure and ground state.", "Without spin–orbit coupling, a narrow gap in r²SCAN of a compound of Sb, Te, Hg or Tl can be too wide as well as too narrow."]}, "run_times": {"this_property": ["r²SCAN DFPT Γ-point phonons, permittivity and Born charges with their ground state (12 atoms, 96 k-points, further k-points of its own for the field's response): 2.4 min on 16 vCPUs (Intel Xeon).", "r²SCAN single point with Berry-phase polarisation (12 atoms, 192 k-points): 94 s on 4 vCPUs (Intel Xeon).", "r²SCAN single point with Berry-phase polarisation, 6 runs (12 atoms, 192 k-points): 16 to 34 s each on 16 vCPUs, summing to 2.4 min.", "Together these used 84 vCPU-minutes."]}}